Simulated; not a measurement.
{"formula": "Sr2CaWO6", "space_group": "Pmmn", "property": "effective masses", "method": {"name": "r²SCAN without spin–orbit coupling or phonons, as the bare bands' conductivity masses, averaged over each edge's carriers at 300 K", "program": "The DFT code and BoltzTraP2 26.3.1", "known_error": "In our tests against HSE06 with spin–orbit coupling, r²SCAN's mean masses were 8% off for the electrons of 12 semiconductors and 13% off for the holes of nine, which were mostly too light."}, "notes": ["A carrier's mass is the harmonic mean over directions.", "The distance to the next band is the least at one k-point, among the states within 0.1 eV of the edge.", "Coordinates of k are in the reciprocal axes of the conventional cell.", "The remaining notes are on the crystal's structure and ground state.", "A real form can lie above another if it is made at high pressure or temperature. DFT can also misrank two forms, as r²SCAN puts rutile above anatase, and hcp Co above bcc.", "In a wide-gap oxide of Ti, V, Nb, Ta, Mo or W, the gap in r²SCAN is typically 0 to 15% below the measured edge of absorption, by our tests."], "values": {"electron_mass_mₑ": 1.1, "electron_masses_by_direction_mₑ": {"along b": 0.98, "along a": 1.1, "along c": 1.4}, "electron_density_of_states_mass_mₑ": 2.7, "effective_density_of_conduction_states_at_300_K_per_cm3": 1.1e+20, "conduction_bottom_at": "near k = (0.46, 0, 0.48)", "distance_to_the_next_conduction_band_eV": 0.0, "hole_mass_mₑ": 2.2, "hole_masses_by_direction_mₑ": {"along a": 1.3, "along c": 2.2, "along b": 8.1}, "hole_density_of_states_mass_mₑ": 5.3, "effective_density_of_valence_states_at_300_K_per_cm3": 3.1e+20, "valence_top_at": "Γ", "distance_to_the_next_valence_band_eV": 0.0}, "structure": {"origin_choice": 2, "cell": {"a": 5.78, "b": 8.243, "c": 5.98}, "sites": [["Sr", "4e", 0.25, 0.0115, 0.2105], ["Ca", "2a", 0.25, 0.25, 0.731], ["W", "2b", 0.25, 0.75, 0.7589], ["O", "4e", 0.25, 0.5186, 0.7777], ["O", "4f", 0.5089, 0.25, 0.4519], ["O", "4f", 0.5191, 0.25, 0.0019]], "relaxed_in": "r²SCAN", "starting_structure": "a calculated one from the Materials Project"}, "ground_state": {"method": "r²SCAN", "program": "dft", "energy_above_hull_meV_per_atom": 65, "magnetic_order": "none"}, "notes_on_the_results": {"notes": ["The remaining notes are on the crystal's structure and ground state.", "The crystal's relaxation began in space group Pmm2 with 20 atoms in the primitive cell, and ended within 0.03 Å of the higher symmetry of space group Pmmn.", "The crystal lies 65 meV per atom above another structure of this formula, a measured one (COD 2104688) in space group P2_1/c."]}, "run_times": {"this_property": ["r²SCAN single point with band energies, 6 runs (20 atoms, 36 k-points): from 9 s (bands at 45 k-points) to 26 s (bands at 320 k-points) on 16 vCPUs (AMD EPYC), summing to 1.7 min.", "r²SCAN single point with band energies (20 atoms, 36 k-points, bands at 1 k-point): 12 s on 4 vCPUs (AMD EPYC).", "BoltzTraP2, band interpolation and Boltzmann transport (20 atoms, 10 bands, 598 irreducible k-points): 31 s on 4 vCPUs (AMD EPYC).", "Together these used 30 vCPU-minutes."]}}